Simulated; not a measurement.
{"formula": "CuAu3Ga", "space_group": "P-1", "property": "Bader charges", "method": {"name": "r²SCAN, with Bader's analysis of the density", "program": "our DFT code", "known_error": "In our tests on over 100 crystals, our DFT code's and VASP's mean charges of an element differed by 0.01 e in the median, and by about 0.3 e at most, in perchlorates, where our DFT code's match a calculation with all the electrons."}, "notes": ["Sites are numbered by element in the order of the structure's list, and are given only where an element's atoms differ by 0.05 e or more.", "A Bader charge is not an oxidation state: in a salt it's usually smaller, and in an alloy it also counts how the atoms share the space.", "Our own script averages the atoms' charges, and gives any maximum of the density on a bond between two like atoms of a non-metal or metalloid to those atoms.", "Electrons between the atoms, as in an electride, count as an atom's unless the density has a maximum there.", "The values leave out spin–orbit coupling."], "values": {"mean_charges_e": {"Cu": 0.34, "Au": -0.36, "Ga": 0.73}, "charges_of_unlike_sites_e": {"Au1": -0.31, "Au2": -0.29, "Au3": -0.47}, "mean_basin_volumes_Å3": {"Cu": 11.3, "Au": 18.7, "Ga": 11.9}}, "structure": {"cell": {"a": 4.618, "b": 4.607, "c": 7.886, "alpha": 72.81, "beta": 88.56, "gamma": 82.2}, "sites": [["Cu", "2i", 0.2128, 0.1951, 0.1962], ["Au", "2i", 0.2645, 0.5932, 0.3777], ["Au", "2i", 0.2627, 0.9759, 0.6163], ["Au", "2i", 0.285, 0.7882, 0.9977], ["Ga", "2i", 0.2212, 0.39, 0.8036]], "relaxed_in": "r²SCAN", "starting_structure": "a calculated one from the Alexandria database"}, "ground_state": {"method": "r²SCAN", "program": "our DFT code", "energy_above_hull_meV_per_atom": 36, "magnetic_order": "none"}, "run_times": {"this_property": ["Our DFT code, r²SCAN single point with Bader charges (10 atoms, 616 k-points): 31 s on 16 vCPUs (AMD EPYC)."]}}